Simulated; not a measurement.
{"formula": "RbK2Tl3Br6", "space_group": "C2/m", "property": "relaxed structure and formation energy", "method": {"name": "r²SCAN+rVV10", "program": "our DFT code"}, "notes": ["A learned potential took the relaxation's first steps, and DFT finished it. No distortion of lower symmetry was looked for, except any that an order of spins or orbitals brings, so the crystal may be unstable against one.", "The values with spin–orbit coupling rest on a further run, with no atom moved. All the others leave it out. In our tests on six compounds, our DFT code and VASP differed by 0.01 eV per atom on average in the coupling's effect on the formation energy.", "The hull is built from a list of measured and predicted phases of these elements, in the same method. Most of those were relaxed by a learned potential and then loosely by DFT, which in a few left the potential's cell as it was.", "Without spin–orbit coupling, which lowers free atoms of Tl, Pb, Bi and Po, the cohesive energy is too high.", "A label such as Tl1 counts that element's sites, in the structure's order.", "The formation energy is relative to bcc Rb, bcc K, hcp Tl and solid Br₂.", "Our list of phases has no other structure of this formula, so none was compared.", "Without spin–orbit coupling, the gap in r²SCAN+rVV10 of a halide of Tl or Pb is typically about 10% too narrow.", "With spin–orbit coupling a gap in r²SCAN+rVV10 is usually too narrow, so it needn't be nearer the real one than the gap without."], "values": {"formation_energy_eV_per_atom": -1.445, "energy_above_hull_meV_per_atom": 22, "cohesive_energy_eV_per_atom": 3.0, "band_gap_eV": 3.59, "gap_is_direct": true, "least_direct_gap_eV": 3.59, "density_g_per_cm3": 4.77, "volume_Å3_per_atom": 36.41, "magnetic_order": "none", "formation_energy_with_spin_orbit_eV_per_atom": -1.401, "band_gap_with_spin_orbit_eV": 3.37, "least_direct_gap_with_spin_orbit_eV": 3.37, "dimensions_of_bonding": 3, "is_polar": false, "nearest_neighbours_Å": {"K–Br": 3.26, "Tl–Br": 3.26, "Rb–Br": 3.35}, "neighbours": {"Rb": "6 Br (4 at 3.35 and 2 at 3.39 Å) [RbBr₆ octahedron]", "K": "6 Br (2 at 3.26, 2 at 3.28 and 2 at 3.29 Å) [KBr₆ octahedron]", "Tl1": "6 Br (4 at 3.29 and 2 at 3.34 Å) [TlBr₆ octahedron]", "Tl2": "6 Br at 3.26 to 3.37 Å [TlBr₆ octahedron]", "Br1": "3 K (1 at 3.26 and 2 at 3.28 Å) and 3 Tl (2 at 3.33 and 1 at 3.34 Å)", "Br2": "3 Tl (1 at 3.26 and 2 at 3.36 Å), 2 K at 3.29 Å and 1 Rb at 3.39 Å", "Br3": "1 K at 3.26 Å, 3 Tl (2 at 3.29 and 1 at 3.37 Å) and 2 Rb at 3.35 Å"}, "lowest_mixture_of_other_formulas": [{"formula": "TlBr", "space_group": "Pm-3m", "share_of_atoms": 0.5, "formation_energy_eV_per_atom": -0.954, "structure_is_from": "the Materials Project"}, {"formula": "KBr", "space_group": "Fm-3m", "share_of_atoms": 0.333, "formation_energy_eV_per_atom": -1.979, "structure_is_from": "the Materials Project"}, {"formula": "RbBr", "space_group": "Pm-3m", "share_of_atoms": 0.167, "formation_energy_eV_per_atom": -1.985, "structure_is_from": "the Materials Project"}], "energy_above_that_mixture_meV_per_atom": 22}, "structure": {"cell": {"a": 20.451, "b": 4.672, "c": 9.407, "beta": 103.56}, "sites": [["Rb", "2a", 0, 0, 0], ["K", "4i", 0.3319, 0, 0.6637], ["Tl", "2c", 0, 0, 0.5], ["Tl", "4i", 0.3344, 0, 0.1678], ["Br", "4i", 0.1682, 0, 0.5815], ["Br", "4i", 0.1703, 0, 0.0916], ["Br", "4i", 0.4959, 0, 0.7433]], "relaxed_in": "r²SCAN+rVV10", "before_relaxation": {"source": "a calculated one from the Alexandria database", "space_group": "C2/m", "cell": {"a": 20.861, "b": 4.793, "c": 9.577, "beta": 102.92}, "sites": [["Rb", "2a", 0, 0, 0], ["K", "4i", 0.3316, 0, 0.6642], ["Tl", "2c", 0, 0, 0.5], ["Tl", "4i", 0.3327, 0, 0.1672], ["Br", "4i", 0.1672, 0, 0.5805], ["Br", "4i", 0.1697, 0, 0.0909], ["Br", "4i", 0.4962, 0, 0.7415]]}}, "notes_on_the_results": {"notes": ["Through its 6 Br, each Tl shares edges with 6 Tl. That count leaves out Rb and K.", "The RbBr in the mixture lies 3 meV per atom below its usual form, which is in space group Fm-3m (COD 9009737).", "No moments survive from a start with parallel spins.", "The band gap is direct, at the zone-boundary point k = (1, 0, −0.5). Here k is in the reciprocal axes of the conventional cell."], "on_the_method": {"known_error": "On compounds with a large volume per atom in our tests, it missed measured formation enthalpies by 0.06 eV per atom and volumes by 1.7% on average. Its competing phases and elements may have used any of our builds. Put on one zero, their energies agreed within 0.13 meV per atom in nine of ten, but about one magnetic run in fifty ended in another state."}}, "run_times": {"relaxation_and_ground_state": ["The learned potential PET-MAD, first guess at the structure, which DFT may not use (12 atoms): 11 s on 4 vCPUs (AMD EPYC).", "Our DFT code, r²SCAN+rVV10 single point, 2 runs (12 atoms): 7 s (15 k-points) and 20 s (25 k-points, spin-polarised) on 4 vCPUs (Intel Xeon).", "Our DFT code, r²SCAN+rVV10 relaxation, 2 runs (12 atoms): 8 s (25 k-points, 6 steps) and 12 s (96 k-points, 2 steps) on 16 vCPUs (Intel Xeon).", "Our DFT code, r²SCAN+rVV10 single point with band energies, 2 runs (12 atoms, 24 k-points): 7 s (bands at 22 k-points) and 16 s (bands at 75 k-points) on 16 vCPUs (Intel Xeon).", "Our DFT code, r²SCAN+rVV10 single point with band energies (12 atoms, 24 k-points, bands at 18 k-points): 14 s on 4 vCPUs (Intel Xeon).", "Our DFT code, r²SCAN+rVV10+SOC single point with band energies, 2 runs (12 atoms, 15 k-points): 8 s (with a search for the band edges over many further k-points) and 9 s (bands at 10 k-points) on 16 vCPUs.", "Together these used 19 vCPU-minutes."]}}